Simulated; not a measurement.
{"formula": "Fe3GaSn2", "space_group": "P6/mmm", "property": "Mössbauer parameters", "of": {"nucleus": "119Sn"}, "method": {"name": "r²SCAN", "program": "dft", "known_error": "In our tests its isomer shifts missed 27 measured ones by 0.12 mm/s on average, and its splittings were typically a quarter off, and too large for tin(II)."}, "notes": ["The parameters are for atoms at rest. Velocities are for the γ ray of 23.87 keV. The splitting has the sign of eQVzz, for the excited level's tabulated quadrupole moment Q of −132 mb (Stone, IAEA, INDC(NDS)-0833, 2021).", "The hyperfine field rests on the calculated magnetic order, leaves out its orbital and dipolar parts, and isn't given as a value. At Sb in Pd₂MnSb it was 15% too large (Phys. Rev. C 13, OSTI 7362589).", "The isomer shift is against CaSnO₃ or SnO₂, from the density at the nucleus by a straight line that is fitted to the measured shifts of 27 sites. How well it ranks similar crystals hasn't been tested.", "Spin–orbit coupling is left out, which can move the gradients at and beside Sn. In our tests it moved some heavy elements' by next to nothing, and Bi's in Bi₂Se₃ by over half.", "The gradients are those of the magnetic state, whose order, uneven filling of the orbitals or slight distortion can give a site a gradient or an asymmetry that the structure's symmetry forbids.", "The remaining notes are on the crystal's structure and ground state.", "r²SCAN puts the magnetic metals Cr, Fe and Co too low in energy beside many of their compounds, so one that has been made can seem unstable, most of all where that element is among its competing phases. r²SCAN puts grey tin, the reference for Sn, about 0.1 eV per atom too far below white tin, the metal (against the real difference in Mehl et al., arXiv:2010.07168). So a metal's formation energy can be about 0.1 eV too high for each Sn atom, as our fit to measured intermetallics also finds, with a wide scatter. That changes its energy above the hull only where elemental Sn is a competing phase.", "r²SCAN can give a metal moments that are too large, or that the real one lacks, and can choose the wrong order."], "structure": {"cell": {"a": 5.132, "c": 4.511}, "sites": [["Fe", "3f", 0.5, 0, 0], ["Ga", "1a", 0, 0, 0], ["Sn", "2d", "1/3", "2/3", 0.5]], "relaxed_in": "r²SCAN", "starting_structure": "a calculated one, made by putting other elements into a structure from the Materials Project or the Crystallography Open Database and relaxing it with the learned potential PET-OMat"}, "values": {"sites": {"Sn": {"isomer_shift_mm_per_s": 1.69, "quadrupole_splitting_mm_per_s": 1.78, "Vzz_1e21_V_per_m2": -21.5, "asymmetry": 0, "Vzz_axis": "along c", "contact_hyperfine_field_T": null}}}, "ground_state": {"method": "r²SCAN", "program": "dft", "energy_above_hull_meV_per_atom": 86, "magnetic_order": "antiferromagnetic"}, "notes_on_the_results": {"notes": ["At Sn the calculation gives a contact hyperfine field of zero.", "By Löwdin's projections, Sn's valence shell holds 1.40 s and 2.90 p electrons, of which the p orbital along the axis of Vzz holds 1.16 electrons, and the two across it 0.87 each on average. These counts move charge from anions to cations, so they compare only between sites with like neighbours, and to about 0.03 electron. In our tests such counts followed large changes of a gradient, but not always those of about 10%. In a few test crystals an s electron was worth about +3.6 mm/s of shift, and a p electron −0.4."]}, "run_times": {"this_property": ["r²SCAN single point with electric field gradients, 2 runs (12 atoms, spin-polarised): 13 s (600 k-points) and 20 s (1,029 k-points) on 16 vCPUs (AMD EPYC).", "r²SCAN single point (12 atoms, 600 k-points, spin-polarised): 19 s on 16 vCPUs (AMD EPYC).", "Together these used 14 vCPU-minutes."]}}